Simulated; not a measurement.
{"formula": "Ir3Si5", "space_group": "P2_1/c", "property": "self-trapping of a carrier as a small polaron", "of": {"carrier": "electron"}, "method": {"name": "r²SCAN supercell at one k-point, searched from several distortions in PBEsol, with the carrier's self-interaction avoided by taking its energy from an orbital of the distorted, neutral cell and its forces from a run with a twentieth of it", "program": "VASP 6.6.1, with our DFT code for the permittivities", "known_error": "In 34 cases in oxides and halides, of which only three were free holes, it agreed with measurement on whether a carrier traps itself."}, "notes": ["Only a few of the crystal's bonds and sites were distorted, so a trap elsewhere isn't ruled out.", "The values leave out spin–orbit coupling.", "The remaining notes are on the crystal's structure and ground state.", "In an intermetallic compound, boride, carbide or silicide of a transition metal, the gap in r²SCAN can be too wide as well as too narrow."], "structure": {"cell": {"a": 6.427, "b": 14.223, "c": 11.563, "beta": 116.51}, "sites": [["Ir", "4e", 0.0491, 0.2475, 0.2557], ["Ir", "4e", 0.0801, 0.5432, 0.2725], ["Ir", "4e", 0.2332, 0.6642, 0.9941], ["Ir", "4e", 0.236, 0.6662, 0.6329], ["Ir", "4e", 0.4283, 0.0983, 0.1111], ["Ir", "4e", 0.4324, 0.0933, 0.6033], ["Si", "4e", 0.0482, 0.1495, 0.0912], ["Si", "4e", 0.0732, 0.1573, 0.4316], ["Si", "4e", 0.1339, 0.1094, 0.6716], ["Si", "4e", 0.1387, 0.1133, 0.8912], ["Si", "4e", 0.2569, 0.5105, 0.924], ["Si", "4e", 0.2587, 0.5123, 0.7052], ["Si", "4e", 0.328, 0.5566, 0.165], ["Si", "4e", 0.3507, 0.5627, 0.5086], ["Si", "4e", 0.3827, 0.7482, 0.8562], ["Si", "4e", 0.4473, 0.2197, 0.3066]], "relaxed_in": "r²SCAN", "starting_structure": "a calculated one from the Materials Project"}, "values": {"trapping_energy_eV": 0.0}, "ground_state": {"method": "r²SCAN", "program": "our DFT code", "energy_above_hull_meV_per_atom": 0, "magnetic_order": "none"}, "notes_on_the_results": {"notes": ["The supercell has 128 atoms, and its images lie 11.6 Å apart. In that cell, at one mean-value k-point, away from Γ, VASP relaxed five starting distortions with PBEsol, in which none bound the electron, and then the likeliest of them with r²SCAN. In r²SCAN, at that k-point, the undistorted cell's lowest empty orbital is 74% on Ir and 26% on Si, counting only what lies within spheres about the atoms, which would miss much of it if it is s-like.", "No self-trapped electron was found. From the likeliest starting structure it spread too far to count as localised in both functionals, even when the forces that it exerts on the atoms were artificially increased. So the trapping energy is given as 0. A large polaron, wider than the cell, isn't ruled out.", "A starting distortion around a single atom was calculated for Ir, and for no other element. A lower state may have been missed, since the starting structures covered three of the six sites of Ir."]}, "run_times": {"this_property": ["Our DFT code, r²SCAN single point (64 atoms, 12 k-points): 14 s on 16 vCPUs (AMD EPYC).", "Our DFT code, r²SCAN DFPT Γ-point phonons, permittivity and Born charges with their ground state (64 atoms, 36 k-points, further k-points of its own for the field's response): 37 min on 16 vCPUs (AMD EPYC)."]}}